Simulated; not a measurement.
{"formula": "YCrF6", "space_group": "C2/m", "property": "magnetic ordering temperature, exchange couplings and magnons", "method": {"name": "r²SCAN+U+rVV10 (U = 1 eV on Cr) fit to collinear orders' energies, with a classical Monte Carlo", "program": "The DFT code and UppASD 6.0.2", "known_error": "On oxides and fluorides with a U it was mostly too low, and came within a quarter of the measured ordering temperature for 7 of 9 in our first test but only 1 of 11 in a second, where it gave 0.1 to 2 times the measured one, and it was far too high for a ferromagnetic iodide."}, "notes": ["These values belong to the calculated collinear order, which may well not be the real one, and another order would have others.", "The couplings are from the energies of collinear orders, with the relaxed crystal held. 20 runs were made, in cells of up to 32 atoms. The k-meshes have 24 to 60 points.", "The model leaves out anisotropy, which can hold a collinear order against a small gain.", "The Curie–Weiss temperature is much rougher than an ordering temperature, and can have the wrong sign where couplings compete.", "A coupling's neighbours are the number of such pairs that an atom of its first site has, on average.", "With the same couplings, quantum spins S would have mean-field and Curie–Weiss temperatures (S + 1)/S times as large as these classical ones.", "With a U the couplings and magnons may still be too strong. Classical spins order too low, which can hide that in the temperature.", "The remaining notes are on the crystal's structure and ground state.", "In our tests on five chlorides and bromides, the gap in r²SCAN with a U was up to 1.5 eV too narrow. We have tested no fluoride, whose gap may be several eV too narrow.", "r²SCAN+U+rVV10 can choose the wrong magnetic order, or give one to a crystal that really has none."], "caution": "Some of these results are doubtful; see the notes after them.", "values": {"curie_temperature_K": null, "mean_field_temperature_K": null, "curie_weiss_temperature_K": -0.82, "model_keeps_the_order": false, "magnon_bandwidth_meV": null, "mean_spins_with_what_they_induce_μB": {"Cr": 3.0}, "chief_couplings": [{"pair": "Cr–Cr", "distance_Å": 4.71, "neighbours": 4, "J_meV": 0.02}, {"pair": "Cr–Cr", "distance_Å": 5.03, "neighbours": 2, "J_meV": -0.06}, {"pair": "Cr–Cr", "distance_Å": 5.3, "neighbours": 2, "J_meV": -0.04}, {"pair": "Cr–Cr", "distance_Å": 6.5, "neighbours": 4, "J_meV": 0.01}, {"pair": "Cr–Cr", "distance_Å": 6.54, "neighbours": 2, "J_meV": -0.06}, {"pair": "Cr–Cr", "distance_Å": 7.26, "neighbours": 4, "J_meV": 0.0}, {"pair": "Cr–Cr", "distance_Å": 7.79, "neighbours": 2, "J_meV": 0.0}]}, "structure": {"cell": {"a": 5.296, "b": 7.788, "c": 5.03, "beta": 101.4}, "sites": [["Y", "2a", 0, 0, 0], ["Cr", "2d", 0, 0.5, 0.5], ["F", "4i", 0.2262, 0, 0.6901], ["F", "8j", 0.1884, 0.3395, 0.755]], "relaxed_in": "r²SCAN+U+rVV10 (U = 1 eV on Cr)", "starting_structure": "a calculated one from the Alexandria database"}, "ground_state": {"method": "r²SCAN+U+rVV10", "program": "dft", "energy_above_hull_meV_per_atom": 117, "magnetic_order": "ferromagnetic", "kind_of_order_is_decided_in_this_method": false}, "notes_on_the_results": {"notes": ["They are fitted to E = −Σ J e·e over pairs of unit vectors, so a positive J favours parallel spins. There are 7 couplings, out to 7.8 Å, which take in those of longer bonds. The fit misses the energies by 0.00 meV per spin, where those energies span 0.32 meV per spin. One of the orders lies 0.21 meV per spin below the calculated order.", "All of one atom's couplings add up to: Cr −0.21 meV.", "Cooled in UppASD, the model ends in another collinear order, 0.21 meV per spin below this order. In that state the Cr–Cr pairs at 5.03 Å that are parallel in this order have a mean cosine of −1.00, and the Cr–Cr pairs at 6.54 Å that are parallel in this order have a mean cosine of −1.00.", "In a classical Monte Carlo (UppASD) the cooled state orders at 0.47 K, against 0.82 K in mean field. Since that state isn't the collinear order that was calculated, neither of its temperatures is given as a value. In one direction the order has next to no stiffness, so the Monte Carlo's figure depends much on the shape of the sample that was simulated, and isn't given as a value.", "The remaining notes are on the crystal's structure and ground state.", "Another structure of this formula, one from OQMD in space group Fm-3m, lies 33 meV per atom below the crystal.", "The magnetic order is undecided, since the lowest states are too close to rank with confidence.", "The gap depends on the order: in r²SCAN+U+rVV10 and on the same k-points, another state, with opposed spins and no net moment, has a gap that is 0.19 eV wider."]}, "run_times": {"this_property": ["r²SCAN+U+rVV10 single point, 6 runs (16 atoms, spin-polarised): from 15 s to 28 s (both of those: 48 k-points) on 4 vCPUs (Intel Xeon), summing to 2.4 min.", "r²SCAN+U+rVV10 single point, 14 runs (spin-polarised): from 6 s (16 atoms, 60 k-points) to 24 s (32 atoms, 30 k-points) on 16 vCPUs, summing to 3.4 min.", "UppASD, classical Heisenberg Monte Carlo temperature scan with the model's ground state (1 spin and 10 couplings per cell, supercells of some thousands of spins): 18 s on 16 vCPUs (Intel Xeon).", "Together these used 69 vCPU-minutes."]}}